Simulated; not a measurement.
{"formula": "C10H14CuN2O7S2", "space_group": "P-1", "property": "magnetic ground state among collinear orders", "method": {"name": "r²SCAN+rVV10", "program": "dft", "known_error": "On insulators without a U in our tests, it told rightly whether a magnet has a net moment or is an antiferromagnet in 124 of 135, missed measured ordered moments by 0.4 μB on average, and gave an order to 9 of 22 that really have none. Its competing phases and elements may have used any of our builds. Put on one zero, their energies agreed within 0.13 meV per atom in nine of ten, but about one magnetic run in fifty ended in another state."}, "notes": ["The moments are spins alone, and a site's is that within a sphere whose radius is about 0.4 of its atom's shortest bond.", "A label such as N1 counts that element's sites, in the structure's order.", "r²SCAN binds monovalent Cu in oxides too weakly against divalent Cu and the metal, by about 0.1 eV for each Cu atom in our test against measurement. So it makes Cu₂O unstable against CuO and Cu, though the real one is stable.", "Without a U, the gap in r²SCAN+rVV10 of a compound with moments on an open d shell can be several times too narrow."], "caution": "Some of these results are doubtful; see the notes after them.", "values": {"magnetic_order": "antiferromagnetic", "kind_of_order_is_decided_in_this_method": true, "net_moment_μB_per_formula_unit": 0.0, "site_moments_μB": {"N1": [0.06, -0.06], "N2": [0.06, -0.06], "Cu": [0.66, -0.66], "O4": [0.05, -0.05], "O6": [0.04, -0.04]}, "list_of_orders": [{"order": "spins opposed in all of the Cu–Cu pairs at 4.95 Å, none at 6.60 Å, none at 7.54 Å and all at 8.28 Å", "energy_meV_per_magnetic_atom": -0.7}, {"order": "spins opposed in all of the Cu–Cu pairs at 4.95 Å, all at 6.60 Å, all at 7.54 Å and none at 8.28 Å", "energy_meV_per_magnetic_atom": -0.7}, {"order": "spins opposed in all of the Cu–Cu pairs at 4.95 Å, none at 6.60 Å, all at 7.54 Å and all at 8.28 Å", "energy_meV_per_magnetic_atom": -0.7}, {"order": "the ground state's order (spins opposed in all of the Cu–Cu pairs at 4.95 Å, all at 6.60 Å, all at 7.54 Å and all at 8.28 Å)", "energy_meV_per_magnetic_atom": -0.7}, {"order": "parallel spins", "energy_meV_per_magnetic_atom": 0}]}, "structure": {"cell": {"a": 7.084, "b": 9.287, "c": 11.544, "alpha": 66.58, "beta": 78.84, "gamma": 82.83}, "sites": [["N", "2i", 0.0546, 0.2083, 0.1408], ["N", "2i", 0.269, 0.0603, 0.3456], ["H", "2i", 0.0365, 0.7983, 0.2238], ["H", "2i", 0.0609, 0.9227, 0.9339], ["H", "2i", 0.1531, 0.6266, 0.4308], ["H", "2i", 0.133, 0.4558, 0.8283], ["H", "2i", 0.1824, 0.3011, 0.5059], ["H", "2i", 0.2601, 0.7663, 0.2047], ["H", "2i", 0.332, 0.5128, 0.4399], ["H", "2i", 0.2288, 0.0474, 0.6868], ["H", "2i", 0.3019, 0.7993, 0.642], ["H", "2i", 0.3214, 0.8201, 0.4195], ["H", "2i", 0.3525, 0.7458, 0.9807], ["H", "2i", 0.3621, 0.5465, 0.6014], ["H", "2i", 0.3881, 0.5028, 0.9278], ["H", "2i", 0.5461, 0.5511, 0.2755], ["Cu", "2i", 0.2806, 0.0576, 0.1733], ["C", "2i", 0.0339, 0.3356, 0.171], ["C", "2i", 0.0837, 0.8184, 0.9118], ["C", "2i", 0.1229, 0.5574, 0.8537], ["C", "2i", 0.2135, 0.1919, 0.4911], ["C", "2i", 0.2322, 0.1923, 0.369], ["C", "2i", 0.2374, 0.0495, 0.5916], ["C", "2i", 0.2457, 0.7183, 0.938], ["C", "2i", 0.2642, 0.585, 0.9093], ["C", "2i", 0.277, 0.9128, 0.5676], ["C", "2i", 0.2904, 0.9228, 0.4435], ["O", "2i", 0.1539, 0.8062, 0.2533], ["O", "2i", 0.2216, 0.5447, 0.4931], ["O", "2i", 0.1866, 0.2232, 0.8111], ["O", "2i", 0.2906, 0.0408, 1.0085], ["O", "2i", 0.4688, 0.5427, 0.646], ["O", "2i", 0.4663, 0.0515, 0.8048], ["O", "2i", 0.4762, 0.2696, 0.8706], ["S", "2i", 0.2158, 0.3746, 0.2386], ["S", "2i", 0.3545, 0.1498, 0.8738]], "relaxed_in": "r²SCAN+rVV10", "starting_structure": "a measured one from the Crystallography Open Database"}, "ground_state": {"method": "r²SCAN+rVV10", "program": "dft", "energy_above_hull_meV_per_atom": 200}, "notes_on_the_results": {"notes": ["By their coarse meshes of k-points, the list's energies can be several meV off.", "The lowest orders that were compared lie within 1 meV per magnetic atom of each other, so in this method the crystal would order only below about 10 K, if at all, unless other pairs of spins couple more strongly.", "The crystal's relaxation moved far from the starting structure.", "Its volume ends 5% smaller than in the measured structure from which it began. The calculation leaves out thermal and zero-point expansion.", "Spins are opposed in all of the Cu–Cu pairs at 4.96 Å and in all at 6.60 Å. The spins form alternating (011) layers, 3.9 to 4.5 Å apart.", "This is the lowest state found from 17 collinear starts. The list's distances and energies, per Cu, are from rougher runs with fewer k-points, on the structure relaxed from parallel spins. With the two compared states relaxed and with the full k-points, this state lies 0.8 meV per Cu below parallel spins. The list leaves out further states, from −0.7 up."]}}